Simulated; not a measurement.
{"formula": "LaAs", "space_group": "Pm-3m", "property": "relaxed structure and formation energy", "method": {"name": "r²SCAN+rVV10", "program": "dft"}, "notes": ["The hull is built from a list of measured and predicted phases of these elements, in the same method. Most of those were relaxed by a learned potential and then loosely by DFT, which in a few left the potential's cell as it was.", "The states at the Fermi level are averaged over about 0.1 eV.", "The formation energy is relative to double hcp La and grey As.", "A real form can lie above another if it is made at high pressure or temperature. DFT can also misrank two forms, as r²SCAN puts rutile above anatase, and hcp Co above bcc."], "caution": "Some of these results are doubtful; see the notes after them.", "structure": {"cell": {"a": 3.726}, "sites": [["La", "1a", 0, 0, 0], ["As", "1b", 0.5, 0.5, 0.5]], "relaxed_in": "r²SCAN+rVV10", "before_relaxation": {"source": "a calculated one from the Materials Project", "space_group": "P4/mmm", "cell": {"a": 3.901, "c": 3.389}, "sites": [["La", "1a", 0, 0, 0], ["As", "1d", 0.5, 0.5, 0.5]]}}, "values": {"formation_energy_eV_per_atom": -1.452, "energy_above_hull_meV_per_atom": 382, "cohesive_energy_eV_per_atom": 5.1, "band_gap_eV": 0.0, "states_at_fermi_level_per_eV_per_atom": 0.26, "unenhanced_sommerfeld_coefficient_mJ_per_K2_per_mol_of_atoms": 0.62, "density_g_per_cm3": 6.87, "volume_Å3_per_atom": 25.86, "magnetic_order": "none", "dimensions_of_bonding": 3, "is_polar": false, "nearest_neighbours_Å": {"La–As": 3.23}, "neighbours": {"La": "8 As at 3.23 Å and 6 La at 3.73 Å [LaAs₈ cube]", "As": "8 La at 3.23 Å"}, "lowest_mixture_of_other_formulas": [{"formula": "La6As5", "space_group": "C2/m", "share_of_atoms": 0.786, "formation_energy_eV_per_atom": -1.649, "structure_is_from": "Alexandria"}, {"formula": "LaAs2", "space_group": "P2_1/c", "share_of_atoms": 0.214, "formation_energy_eV_per_atom": -1.253, "structure_is_from": "the Materials Project"}], "energy_above_that_mixture_meV_per_atom": 112}, "measured": ["Measured on LaAs (Fm-3m): cohesive energy 1039 kJ/mol, or 5.384 eV per atom (heats of formation).", "Measured on LaAs (Fm-3m): cohesive energy 1039 kJ/mol (heats of formation).", "Measured on LaAs (NaCl structure, Fm-3m): formation enthalpy -73 kcal/mol.", "Measured on LaAs (Fm-3m): volume 29.09 Å³/atom (diffraction).", "Measured on LaAs (Fm-3m): volume 28.72 Å³/atom (diffraction)."], "notes_on_the_results": {"notes": ["DFT reaches this structure both by itself and after a learned potential has taken the relaxation's first steps. No distortion of lower symmetry was looked for, except any that an order of spins or orbitals brings, so the crystal may be unstable against one.", "In a separate calculation of its elastic constants at 0 K, a strain lowered the structure's energy, so it came out mechanically unstable. These values are for it undistorted.", "The crystal's relaxation began in space group P4/mmm with 2 atoms in the primitive cell, and ended within 0.03 Å of the higher symmetry of space group Pm-3m.", "Through its 8 As, La shares faces with 6 La, edges with 12 La, and corners with 8 La.", "The crystal lies 382 meV per atom above another structure of this formula, a measured one (COD 1527913) in space group Fm-3m. That structure has a formation energy of −1.834 eV per atom and 29.5 Å³ per atom, and is listed with 2 atoms in its primitive cell. On its own mesh of k-points, that structure's gap is zero in r²SCAN+rVV10.", "The relaxed crystal is itself among the listed phases, one from the Materials Project, and the Materials Project or the COD lists a sample in that entry's space group, which needn't be the relaxed crystal's.", "No lower state came from starting with parallel spins.", "It has no gap, as the valence and conduction bands overlap, by at least 0.61 eV."], "on_the_method": {"known_error": "On compounds with a large volume per atom in our tests, it missed measured formation enthalpies by 0.06 eV per atom and volumes by 1.7% on average. Its competing phases and elements may have used any of our builds. Put on one zero, their energies agreed within 0.13 meV per atom in nine of ten, but about one magnetic run in fifty ended in another state."}}, "run_times": {"relaxation_and_ground_state": ["r²SCAN+rVV10 single point, 5 runs (2 atoms): from 5 s (180 k-points, spin-polarised) to 7 s (1,008 k-points, spin-polarised, light settings) on 4 vCPUs (AMD EPYC), summing to 28 s.", "r²SCAN+rVV10 relaxation, 4 runs (2 atoms): from 6 s (640 k-points, 2 steps) to 21 s (686 k-points, spin-polarised, 9 steps) on 4 vCPUs (AMD EPYC), summing to 57 s.", "r²SCAN+rVV10 relaxation (2 atoms, 3,888 k-points, 4 steps): 11 s on 16 vCPUs (AMD EPYC).", "r²SCAN+rVV10 single point with band energies, 4 runs (2 atoms, 864 k-points): from 6 s (bands at 42 k-points) to 12 s (bands at 1,120 k-points) on 4 vCPUs (AMD EPYC), summing to 31 s.", "Together these used 11 vCPU-minutes."]}}